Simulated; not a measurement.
{"formula": "Y2Sc2Sn2O", "space_group": "I4/mmm", "property": "Bader charges", "method": {"name": "r²SCAN, with Bader's analysis of the density", "program": "our DFT code", "known_error": "In our tests on over 100 crystals, our DFT code's and VASP's mean charges of an element differed by 0.01 e in the median, and by about 0.3 e at most, in perchlorates, where our DFT code's match a calculation with all the electrons."}, "notes": ["A Bader charge is not an oxidation state: in a salt it's usually smaller, and in an alloy it also counts how the atoms share the space.", "Our own script averages the atoms' charges, and gives any maximum of the density on a bond between two like atoms of a non-metal or metalloid to those atoms.", "Electrons between the atoms, as in an electride, count as an atom's unless the density has a maximum there.", "The values leave out spin–orbit coupling."], "caution": "The crystal's structure or ground state is in some doubt; see the notes after the results.", "structure": {"cell": {"a": 4.368, "c": 16.248}, "sites": [["Y", "4e", 0, 0, 0.171], ["Sc", "4c", 0, 0.5, 0], ["Sn", "4e", 0, 0, 0.367], ["O", "2a", 0, 0, 0]], "relaxed_in": "r²SCAN", "starting_structure": "a calculated one from the Alexandria database"}, "values": {"mean_charges_e": {"Y": 1.58, "Sc": 1.48, "Sn": -2.3, "O": -1.52}, "mean_basin_volumes_Å3": {"Y": 18.1, "Sc": 11.7, "Sn": 41.1, "O": 13.2}}, "ground_state": {"method": "r²SCAN", "program": "our DFT code", "energy_above_hull_meV_per_atom": 8, "magnetic_order": "ferromagnetic"}, "notes_on_the_results": {"notes": ["The remaining notes are on the crystal's structure and ground state.", "DFT often gives a metal weak moments that the real one lacks, so this one's may not be real."]}, "run_times": {"this_property": ["Our DFT code, r²SCAN single point with Bader charges (7 atoms, 576 k-points, spin-polarised): 42 s on 4 vCPUs (AMD EPYC)."]}}